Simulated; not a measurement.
{"formula": "Pd2AgAu5", "space_group": "Pbam", "property": "orbital make-up of the electronic states", "method": {"name": "r²SCAN, with Löwdin's projections of the states", "program": "our DFT code", "known_error": "In our tests on 61 crystals, our DFT code and VASP agreed within 0.05 eV on a centre and 1 point on a share nine times in ten, but another choice of orbitals often changes a share by 10 to 60% of itself, and typically moves a centre by 0.1 eV, or by 0.3 for an early metal's d and 0.7 for a metal's p."}, "notes": ["Our DFT code projects the states on free atoms' orbitals, made orthogonal by Löwdin's method, and our own script averages over energy, so counts and shares are approximate.", "A shell's centre is the mean energy of the middle 80% of its filled states, over all its element's atoms, and its marks are the means around their 10% and 90% points. Its count includes its share of the bonds, so a formally empty shell has one too.", "Energies are from the Fermi level, and states are counted down to −12 eV. A shell may have gaps between its marks, so its centre is a mean and needn't be a level. Weight in a distant band can pull a mark far out, and the centre too.", "Densities of states are of both spins, and are converged to about 5%, except beside narrow peaks and in dips. Those at the Fermi level are averaged over about 0.1 eV, so beside a steep edge they take in its tail.", "These states are calculated without spin–orbit coupling, which would split Au 5d."], "caution": "Some of these results are doubtful; see the notes after them.", "values": {"filled_shells": {"Pd 4d": {"electrons_per_atom": 9.5, "centre_eV": -2.0, "lower_mark_eV": -4.8, "upper_mark_eV": -0.9}, "Ag 4d": {"electrons_per_atom": 9.9, "centre_eV": -4.33, "lower_mark_eV": -5.9, "upper_mark_eV": -2.4}, "Au 5d": {"electrons_per_atom": 9.8, "centre_eV": -4.08, "lower_mark_eV": -5.9, "upper_mark_eV": -1.8}}, "states_at_the_fermi_level_per_eV_per_atom": 0.3, "mean_states_per_eV_per_atom_in_ranges_from_the_fermi_level": {"−1.5 to 0 eV": 1.12, "−0.3 to 0 eV": 0.32, "0 to 0.3 eV": 0.32, "0 to 1.5 eV": 0.24}, "shares_at_the_fermi_level_percent": {"Au 5d": 24, "Pd 4d": 19, "Ag 4d": 3, "the rest": 54}, "states_at_the_fermi_level_per_eV_per_atom_of_its_element": {"Pd 4d": 0.23, "Ag 4d": 0.065, "Au 5d": 0.12}}, "structure": {"cell": {"a": 5.752, "b": 11.528, "c": 4.05}, "sites": [["Pd", "4g", 0.2489, 0.3748, 0], ["Ag", "2b", 0, 0, 0.5], ["Au", "2d", 0, 0.5, 0.5], ["Au", "4g", 0.2498, 0.1243, 0], ["Au", "4h", -0.0003, 0.751, 0.5]], "relaxed_in": "r²SCAN", "starting_structure": "a calculated one from the Alexandria database"}, "ground_state": {"method": "r²SCAN", "program": "our DFT code", "energy_above_hull_meV_per_atom": 3, "magnetic_order": "none"}, "notes_on_the_results": {"notes": ["Within 1.5 eV of the Fermi level the density of states, per eV and atom and averaged over about 0.1 eV, is highest (2.53) at the lower end of that range. Within 1.5 eV of the Fermi level it is lowest (0.19) at +0.70 eV.", "The rest of the states lies in shells that aren't named, such as most elements' outer s, or in no orbital, as between the atoms. At the Fermi level it is so large that the named shells are a poor description. Most metals' empty p shells aren't projected on, so their neighbours' counts and shares take in part of that weight."]}, "run_times": {"this_property": ["Our DFT code, r²SCAN single point with density of states (16 atoms, 162 k-points, 1,152-point k-mesh for the density of states): 93 s on 16 vCPUs (Intel Xeon)."]}}